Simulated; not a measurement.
{"formula": "Li4CuI5", "space_group": "R3m", "property": "relaxed structure and formation energy", "method": {"name": "r²SCAN+rVV10", "program": "our DFT code"}, "notes": ["A learned potential took the relaxation's first steps, and DFT finished it. No distortion of lower symmetry was looked for, except any that an order of spins or orbitals brings, so the crystal may be unstable against one.", "The values with spin–orbit coupling rest on a further run, with no atom moved. All the others leave it out. In our tests on six compounds, our DFT code and VASP differed by 0.01 eV per atom on average in the coupling's effect on the formation energy.", "The hull is built from a list of measured and predicted phases of these elements, in the same method. Most of those were relaxed by a learned potential and then loosely by DFT, which in a few left the potential's cell as it was.", "In our tests the cohesive energies of 22 transition metals missed by 0.4 eV per atom on average, and a compound carries its elements' errors in proportion.", "A label such as Li1 counts that element's sites, in the structure's order.", "The formation energy is relative to bcc Li, fcc Cu and solid I₂.", "Our list of phases has no other structure of this formula, so none was compared.", "r²SCAN binds monovalent Cu in halides too weakly against divalent Cu and the metal, by 0.3 to 0.5 eV for each Cu atom in our tests against measurement. So it makes the real CuCl, CuBr and CuI unstable, and halides with less Cu too stable.", "r²SCAN+rVV10 puts Cu's and Ag's filled d levels too high, so such a compound's gap is typically 1 to 2 eV too narrow, and can close."], "values": {"formation_energy_eV_per_atom": -1.114, "energy_above_hull_meV_per_atom": 17, "cohesive_energy_eV_per_atom": 2.9, "band_gap_eV": 2.35, "gap_is_direct": true, "least_direct_gap_eV": 2.35, "density_g_per_cm3": 3.94, "volume_Å3_per_atom": 30.62, "magnetic_order": "none", "formation_energy_with_spin_orbit_eV_per_atom": -1.099, "band_gap_with_spin_orbit_eV": 2.26, "least_direct_gap_with_spin_orbit_eV": 2.26, "dimensions_of_bonding": 3, "is_polar": true, "nearest_neighbours_Å": {"Cu–I": 2.62, "Li–I": 2.72}, "neighbours": {"Li1, Li2, Li3 and Li4": "4 I at 2.72 to 2.74 Å [LiI₄ tetrahedron]", "Cu": "4 I (1 at 2.62 and 3 at 2.65 Å) [CuI₄ tetrahedron]", "I1, I2 and I4": "4 Li at 2.72 to 2.74 Å", "I3": "3 Cu at 2.65 Å and 1 Li at 2.74 Å", "I5": "1 Cu at 2.62 Å and 3 Li at 2.72 Å"}, "lowest_mixture_of_other_formulas": [{"formula": "LiI", "space_group": "Fm-3m", "share_of_atoms": 0.8, "formation_energy_eV_per_atom": -1.365, "structure_is_from": "the Materials Project"}, {"formula": "Cu4I5", "space_group": "I-4", "share_of_atoms": 0.18, "formation_energy_eV_per_atom": -0.215, "structure_is_from": "OQMD"}, {"formula": "Cu", "share_of_atoms": 0.02}], "energy_above_that_mixture_meV_per_atom": 17}, "structure": {"cell": {"a": 4.403, "c": 54.707}, "sites": [["Li", "3a", 0, 0, 0], ["Li", "3a", 0, 0, 0.197], ["Li", "3a", 0, 0, 0.4011], ["Li", "3a", 0, 0, 0.5985], ["Cu", "3a", 0, 0, 0.7982], ["I", "3a", 0, 0, 0.0502], ["I", "3a", 0, 0, 0.2471], ["I", "3a", 0, 0, 0.4512], ["I", "3a", 0, 0, 0.6486], ["I", "3a", 0, 0, 0.8461]], "relaxed_in": "r²SCAN+rVV10", "before_relaxation": {"source": "a calculated one from the Alexandria database", "space_group": "R3m", "cell": {"a": 4.471, "c": 55.452}, "sites": [["Li", "3a", 0, 0, 0], ["Li", "3a", 0, 0, 0.1971], ["Li", "3a", 0, 0, 0.4012], ["Li", "3a", 0, 0, 0.5986], ["Cu", "3a", 0, 0, 0.7985], ["I", "3a", 0, 0, 0.0502], ["I", "3a", 0, 0, 0.2474], ["I", "3a", 0, 0, 0.4515], ["I", "3a", 0, 0, 0.6489], ["I", "3a", 0, 0, 0.8464]]}}, "notes_on_the_results": {"notes": ["Through their 4 I, Li1 and Li4 each share corners with 12 Li (Li–I–Li 108 to 111°). Through their 4 I, Li2 and Li3 each share corners with 9 Li (Li–I–Li 108 to 111°) and 3 Cu. Through its 4 I, Cu shares corners with 6 Li and 6 Cu (Cu–I–Cu 112°).", "The relaxed crystal is itself among the listed phases, one from Alexandria.", "No moments survive from a start with parallel spins.", "The band gap is direct, at Γ."], "on_the_method": {"known_error": "On compounds with a large volume per atom in our tests, it missed measured formation enthalpies by 0.06 eV per atom and volumes by 1.7% on average. Its competing phases and elements may have used any of our builds. Put on one zero, their energies agreed within 0.13 meV per atom in nine of ten, but about one magnetic run in fifty ended in another state."}}, "run_times": {"relaxation_and_ground_state": ["The learned potential PET-MAD, first guess at the structure, which DFT may not use (10 atoms): 13 s on 4 vCPUs (AMD EPYC).", "Our DFT code, r²SCAN+rVV10 single point, 3 runs (10 atoms): from 15 s (25 k-points) to 35 s (169 k-points) on 4 vCPUs (Intel Xeon), summing to 74 s.", "Our DFT code, r²SCAN+rVV10 relaxation (10 atoms, 25 k-points, 4 steps): 24 s on 4 vCPUs (Intel Xeon).", "Our DFT code, r²SCAN+rVV10 single point with band energies, 2 runs (10 atoms, 25 k-points): 9 s (bands at 3 k-points) and 43 s (bands at 28 k-points) on 4 vCPUs (Intel Xeon).", "Our DFT code, r²SCAN+rVV10+SOC single point with band energies (10 atoms, 25 k-points, bands at 7 k-points): 6 s on 16 vCPUs (Intel Xeon).", "Together these used 12 vCPU-minutes."]}}